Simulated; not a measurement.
{"property": "binding energies and charge levels of a defect pair", "host": "wurtzite ZnO", "formula": "ZnO", "space_group": "P6_3mc", "defect": "Cu on a site of Zn next to Na on a site of Zn", "symbol": "Cu_Zn–Na_Zn", "method": "The defects' values and the gaps are calculated by DFT, and not measured. The main ones are the hybrid HSE06's, with PBE0's and r²SCAN's beside them where those were obtained. The program is the DFT code, a plane-wave PAW code, at 420 eV, with one mean-value k-point in each supercell. In every functional the cell is held at r²SCAN's lattice, and the host's sites and the distances between them are r²SCAN's. At each charge r²SCAN relaxed many starts in the small cell (sites, bonds made or broken, spins and random moves), and the best of those in the main cell. HSE06 then relaxed the best few at the charges that might be stable, with further starts where a carrier might settle on one atom. PBE0, whose gap is wider, relaxed HSE06's lowest states again. Charged cells have Kumagai and Oba's correction (Phys. Rev. B 89, 195205), by our own code, with the static permittivity. Band edges are the perfect crystal's in the same functional, a hybrid's from a coarse mesh plus r²SCAN's change to a fine one, and they aren't shifted to the measured gap. As a check of the size, r²SCAN's lowest structures were relaxed again in the large cell. There is no spin–orbit coupling, dispersion term or vibrational energy. Each run's spin is collinear and fixed. Open shells with no net spin were tried only on dangling bonds in a covalent crystal, or where some moments had turned over by themselves. Holes on separate anions were mostly tried only with parallel spins, so their net spin is undecided.", "known_error": "Against 60 measured levels of pairs, most of them in Si and none a deep one in an oxide, this method's HSE06 missed by 0.09 eV on average and by at most 0.42, so close levels or spins may be in the wrong order, and 14 of the 60 came out metastable or at or beyond a band's edge. Against 18 measured binding energies HSE06 missed by 0.21 eV on average and by at most 0.74, nearly always binding too strongly. Other functionals' values weren't checked against measurements. Levels in wide-gap oxides and nitrides are probably less sure, since they move with the share of exact exchange. The large cell moved about 95% of r²SCAN's levels and bindings by 0.09 eV or less, though it tends to move a layered host's further. Searching 61 defects again, with three times the random moves, found a lower state in HSE06 for 5 of them, by 0.2 to 0.5 eV, and at 7 of 183 stable charges.", "definitions": "The two parts are nearest neighbours of their kinds of site, and an interstitial lies beside its partner or on an atom beside it. A binding energy is the separate parts' energy less the pair's, so it's positive where they attract. At a fixed charge the parts share it in the cheapest way that their counted states allow, which may leave a hole (h⁺) or an electron (e⁻) to the crystal. At a given Fermi level each has its own stable charge, and electrons come and go at that level. A neutral defect is the lowest of its neutral state and its charged ones with their carriers given to the crystal, at the band's edge or self-trapped. Each charge has the lowest sites, shape and spin that were found for it, so a level may join states on unlike sites. Levels are thermodynamic. Stable charges, structures and unlabelled values are HSE06's. A level at or just beyond an edge is of a localised state, and may lie inside the real gap, above all where HSE06's is too narrow. Another functional's values are for the same charges, from its own valence band, and may lie outside its own gap. They're left out where no such state was obtained in it, or its lowest isn't counted. A state isn't counted if a carrier has over 30% of its weight spread on the far half of the atoms, so shallow, hydrogen-like levels are missing, and such a donor or acceptor shows as charged across the gap. Nor is one in which the host breaks down at an extreme charge, by joining its anions with more holes than the parts bring or by further atoms leaving their sites, though most that have a milder charge's shape do count, as do most pairs with v_O at +2. Such states weren't searched in full. A state's energy is its cell's less the perfect cell's, with its electrons exchanged at the valence band's top and no reservoir for its atoms. Its nearest atoms are in Å from its middle. An atom's moment is the spin in its share of the cell, which can be a neighbour's dangling bond's. A small v is a vacancy.", "notes_with_values_in_HSE06_unless_they_name_another_method": ["Some of these results are doubtful; see the notes after them."], "band_gap_eV": {"HSE06": 2.53, "PBE0": 3.21, "r2SCAN": 1.24}, "binding_energies": {"at_fixed_charge": [{"reaction": "Cu_Zn(+1) + Na_Zn(-1) → Cu_Zn–Na_Zn(0)", "binding_eV": {"HSE06": 0.64, "PBE0": 0.64, "r2SCAN": 0.53, "r2SCAN_in_the_large_cell": 0.54}}, {"reaction": "Cu_Zn(0) + Na_Zn(-1) → Cu_Zn–Na_Zn(-1)", "binding_eV": {"HSE06": 0.14, "PBE0": 0.14, "r2SCAN": 0.16, "r2SCAN_in_the_large_cell": 0.16}}], "by_fermi_level_in_HSE06": [{"fermi_level": "the valence band's top", "reaction": "Cu_Zn(+1) + Na_Zn(-1) → Cu_Zn–Na_Zn(0)", "binding_eV": {"HSE06": 0.64}}, {"fermi_level": "mid-gap", "reaction": "Cu_Zn(0) + Na_Zn(-1) → Cu_Zn–Na_Zn(-1)", "binding_eV": {"HSE06": 0.14}}, {"fermi_level": "the conduction band's bottom", "reaction": "Cu_Zn(0) + Na_Zn(-1) → Cu_Zn–Na_Zn(-1)", "binding_eV": {"HSE06": 0.14}}], "between_neutral_defects_in_HSE06": {"binding_eV": {"HSE06": 0.84}, "with_their_carriers_in_the_crystal": ["Na_Zn(-1)"]}}, "stable_charges_in_HSE06": [0, -1], "charge_transition_levels": [{"transition": "(0/-1)", "above_valence_band_eV": {"HSE06": 0.7, "PBE0": 1.05, "r2SCAN": 0.42, "r2SCAN_in_the_large_cell": 0.44}, "below_conduction_band_in_HSE06_eV": 1.83}], "parts_alone": {"Cu_Zn": {"stable_charges_in_HSE06": [1, 0], "charge_transition_levels": [{"transition": "(+1/0)", "above_valence_band_eV": {"HSE06": 0.2, "PBE0": 0.55, "r2SCAN": 0.05, "r2SCAN_in_the_large_cell": 0.06}, "below_conduction_band_in_HSE06_eV": 2.33}], "levels_at_or_just_beyond_an_edge_in_HSE06": [{"transition": "(0/-1)", "above_valence_band_eV": {"HSE06": 2.79, "PBE0": 3.16, "r2SCAN": 1.64, "r2SCAN_in_the_large_cell": 1.6}, "below_conduction_band_in_HSE06_eV": -0.26, "below_conduction_band_in_PBE0_eV": 0.05}]}, "Na_Zn": {"stable_charges_in_HSE06": [-1], "charge_transition_levels": []}}, "states": [{"method": "HSE06", "charge": 0, "stable_for_fermi_levels_eV": [0.0, 0.7], "net_spin_μB": 2, "structure": "One Cu lies on a 4-fold site of Zn, with 4 O at 1.84 to 1.93 Å. One Na lies on a 4-fold site of Zn, with 4 O at 2.17 to 2.25 Å. Those two atoms are 3.17 Å apart. Its largest moments, in μB, are 1.01 on Cu, 0.30 on O, 0.24 on O and 0.24 on O.", "energy_eV": {"HSE06": -1468.398}, "of_which_Kumagai_Oba_correction_eV": 0, "nearest_atoms": ["Cu 0.78 0.45 -1.30", "Na -0.78 -0.45 1.30", "O 1.04 0.60 0.51", "O 2.36 -0.40 -1.90", "O 0.82 2.24 -1.90", "O -0.79 -0.45 -1.94", "O -2.57 0.56 0.62", "O -0.81 -2.51 0.61", "O -0.80 -0.46 3.49"], "next_state_found": {"method": "HSE06", "higher_by_eV": {"HSE06": 0.06}, "net_spin_μB": 2, "structure": "One Na lies on a 4-fold site of Zn, with 4 O at 2.16 to 2.26 Å. One Cu lies on a 4-fold site of Zn, with 4 O at 1.83 to 1.93 Å. Those two atoms are 3.22 Å apart. Its largest moments, in μB, are 1.02 on Cu, 0.29 on O, 0.25 on O and 0.24 on O."}}, {"method": "HSE06", "charge": -1, "stable_for_fermi_levels_eV": [0.7, 2.53], "net_spin_μB": 1, "structure": "One Cu lies on a 4-fold site of Zn, with 4 O at 1.86 to 2.00 Å. One Na lies on a 4-fold site of Zn, with 4 O at 2.18 to 2.22 Å. Those two atoms are 3.11 Å apart. Its largest moments, in μB, are 0.78 on Cu and 0.11 on O.", "energy_eV": {"HSE06": -1467.7}, "of_which_Kumagai_Oba_correction_eV": 0.193, "nearest_atoms": ["Cu 0.78 0.45 -1.27", "Na -0.78 -0.45 1.27", "O 1.04 0.61 0.56", "O -0.83 -0.48 -1.98", "O 0.75 2.34 -1.92", "O 2.40 -0.52 -1.92", "O -2.59 0.55 0.60", "O -0.82 -2.52 0.59", "O -0.82 -0.48 3.47"]}, {"method": "HSE06", "charge": -2, "stable_for_fermi_levels_eV": null, "net_spin_μB": 0, "structure": "One Cu lies 0.43 Å from a 4-fold site of Zn, with 4 O at 1.91 to 2.33 Å. One Na lies on a 4-fold site of Zn, with 4 O at 2.18 to 2.20 Å and 1 Cu at 2.81 Å. Those two atoms are 2.81 Å apart.", "energy_eV": {"HSE06": -1464.332}, "of_which_Kumagai_Oba_correction_eV": 0.769}], "search": {"charges_tried": [-4, -3, -2, -1, 0, 1], "r2SCAN_relaxations_in_the_small_cell": 294, "r2SCAN_relaxations_in_the_main_cell": 20, "HSE06_relaxations": 16}, "host_crystal": {"lattice": "relaxed in r²SCAN", "primitive_cell_Å": ["3.2351 0.0000 0.0000", "-1.6176 2.8017 0.0000", "0.0000 0.0000 5.2112"], "atoms_Å": ["Zn 0.0000 1.8678 5.2096", "Zn 1.6176 0.9339 2.6040", "O 0.0000 1.8678 1.9767", "O 1.6176 0.9339 4.5823"], "static_permittivity_in_r2SCAN_xx_yy_zz": [8.8, 8.8, 9.7], "supercells": {"small": {"atoms": 72, "nearest_image_Å": 10}, "main": {"atoms": 140, "nearest_image_Å": 12.4, "matrix": [[2, 4, -1], [1, -3, -1], [-4, -3, -1]], "k_point": [0.23, -0.23, 0.25]}, "large": {"atoms": 280, "nearest_image_Å": 16}}}, "notes_on_the_results": {"notes_with_values_in_HSE06_unless_they_name_another_method": ["Na_Zn(+1) has a state whose carrier is too diffuse for this cell (37% of it is on the far half of the atoms), which isn't counted. As the cell gives it, it would be stable by up to 0.08 eV, so a level near that band may be missing.", "Na_Zn(0) has a state whose carrier is too diffuse for this cell (36% of it is on the far half of the atoms), which isn't counted. As the cell gives it, it would be stable by up to 0.20 eV, so a level near that band may be missing.", "HSE06 localised no hole on Na_Zn, so a deep level is probably missing. Published DFT with a correction for holes (Lany and Zunger, 2009, arXiv:0905.0018) puts the hole on one O, and (0/-1) at 0.79 eV above the valence band. If so, bindings between neutral defects or at a Fermi level under that one may be off by up to that much."]}, "run_times": ["search of many r²SCAN relaxations, four at a time, in the small cell, 8 runs (72 atoms): 585 to 1,830 s each on 16 vCPUs (AMD EPYC).", "r²SCAN relaxation, in the main cell, 25 runs: 40 to 188 s each on 8 vCPUs (AMD EPYC, Intel Xeon).", "HSE06 band edges, in the primitive cell (4 atoms): 8 s on 32 vCPUs (AMD EPYC).", "r²SCAN band edges, in the primitive cell, 2 runs (4 atoms): 5 to 10 s each on 32 vCPUs (AMD EPYC).", "HSE06 relaxation, in the main cell, 17 runs: 5 to 27 s each on one H100.", "r²SCAN relaxation, in the large cell: 57 s on 32 vCPUs (AMD EPYC).", "r²SCAN relaxation, in the large cell, 3 runs: 6 to 9 s each on one H100.", "PBE0 relaxation, in the main cell, 4 runs: 5 to 11 s each on one H100.", "PBE0 band edges, in the primitive cell (4 atoms): 7 s on 32 vCPUs (AMD EPYC)."]}